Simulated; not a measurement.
{"formula": "Sr2TeCl2", "space_group": "P-3m1", "property": "Bader charges", "method": {"name": "r²SCAN+rVV10, with Bader's analysis of the density", "program": "our DFT code", "known_error": "In our tests on over 100 crystals, our DFT code's and VASP's mean charges of an element differed by 0.01 e in the median, and by about 0.3 e at most, in perchlorates, where our DFT code's match a calculation with all the electrons."}, "notes": ["A Bader charge is not an oxidation state: in a salt it's usually smaller, and in an alloy it also counts how the atoms share the space.", "Our own script averages the atoms' charges, and gives any maximum of the density on a bond between two like atoms of a non-metal or metalloid to those atoms.", "The values leave out spin–orbit coupling.", "The remaining notes are on the crystal's structure and ground state.", "The gap in r²SCAN+rVV10 is typically 20 to 30% too narrow, by our tests.", "With spin–orbit coupling a gap in r²SCAN+rVV10 is usually too narrow, so it needn't be nearer the real one than the gap without."], "values": {"mean_charges_e": {"Sr": 1.57, "Te": -1.45, "Cl": -0.85}, "mean_basin_volumes_Å3": {"Sr": 19.6, "Te": 52.6, "Cl": 32.2}}, "structure": {"cell": {"a": 4.778, "c": 7.996}, "sites": [["Sr", "2d", "1/3", "2/3", 0.2406], ["Te", "1a", 0, 0, 0], ["Cl", "2d", "1/3", "2/3", 0.6258]], "relaxed_in": "r²SCAN+rVV10", "starting_structure": "a calculated one from the Alexandria database"}, "ground_state": {"method": "r²SCAN+rVV10", "program": "our DFT code", "energy_above_hull_meV_per_atom": 16, "magnetic_order": "none"}, "run_times": {"this_property": ["Our DFT code, r²SCAN+rVV10 single point with Bader charges (5 atoms, 288 k-points): 12 s on 4 vCPUs (Intel Xeon)."]}}